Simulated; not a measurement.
{"formula": "SrAlF5", "space_group": "P2_1/c", "property": "point defect", "of": {"defect": "Sr vacancy", "site": ["Sr", "4e", 0.2642, 0.7202, 0.5395]}, "method": {"name": "r²SCAN supercell at one k-point, searched from several starting structures in PBEsol, corrected for its size, and set against HSE06's band edges", "program": "VASP 6.6.1, with our DFT code for the band edges and the permittivity, and pydefect 0.10.1 for the correction"}, "notes": ["The remaining notes are on the crystal's structure and ground state.", "The gap of a halide in r²SCAN is typically 25 to 35% too narrow, by our tests."], "caution": "Some of these results are doubtful; see the notes after them.", "values": {"stable_charges": null, "transition_levels": null, "formation_energy_with_fermi_level_at_valence_band_top_eV": null, "formation_energy_with_fermi_level_in_mid_gap_eV": null}, "structure": {"cell": {"a": 8.93, "b": 7.446, "c": 13.425, "beta": 127.51}, "sites": [["Sr", "4e", 0.1752, 0.2183, 0.3595], ["Sr", "4e", 0.2642, 0.7202, 0.5395], ["Al", "4e", 0.2961, 0.206, 0.6641], ["Al", "4e", 0.3052, 0.6962, 0.3133], ["F", "4e", 0.0747, 0.2142, 0.6367], ["F", "4e", 0.1179, 0.7303, 0.1507], ["F", "4e", 0.1517, 0.5616, 0.3314], ["F", "4e", 0.2226, 0.611, 0.8489], ["F", "4e", 0.2295, 0.0511, 0.5428], ["F", "4e", 0.2392, 0.1111, 0.0604], ["F", "4e", 0.3704, 0.0122, 0.7757], ["F", "4e", 0.3978, 0.1628, 0.3023], ["F", "4e", 0.458, 0.6901, 0.7865], ["F", "4e", 0.4906, 0.6811, 0.4766]], "relaxed_in": "r²SCAN", "starting_structure": "a measured one from the Crystallography Open Database"}, "ground_state": {"method": "r²SCAN", "program": "our DFT code", "energy_above_hull_meV_per_atom": 0, "magnetic_order": "none"}, "notes_on_the_results": {"notes": ["Charges from +2 to −2 were calculated, in a supercell of 112 atoms whose images lie 11.6 Å apart. There, at one mean-value k-point, away from Γ, VASP relaxed 61 defect structures with PBEsol, and then, with r²SCAN, the best at each charge that the defect held. A relaxation stops, often at its first step in the second functional, once it is predicted to gain under 4 meV more in the first or 8 meV in the second, and that gain is counted. One that runs out of steps may have up to 50 meV left. The size correction (after Kumagai and Oba) uses a static permittivity of 6.6 to 7.2 by axis. Of two sites it is on the one that is lowest at a charge of −2, by 0.03 eV in PBEsol. Its other charges were started only there, and on another site its levels may differ.", "The band edges are HSE06's, by our DFT code, 9.8 eV apart. Aligned by the mean electrostatic potential, HSE06's valence-band top lies 1.12 eV below r²SCAN's, and its conduction-band bottom 0.26 eV above r²SCAN's, whose gap is 8.44 eV with the supercell's settings. Unless it is said below, a deep level stays put while those edges move, so its depth changes by that edge's shift.", "The defect's levels aren't settled, since at a charge of 0 a run didn't finish or didn't settle.", "The study goes on without counting those runs of the defect, so none of the numbers below is settled. As the Fermi level rises through the gap, the defect's charge goes from 0 to −1, then −2. (0/−1) isn't settled: at a charge of 0, a state that holds its hole may be missing. (−1/−2) lies 3.64 eV above the valence-band top and 6.17 eV below the conduction-band bottom: its hole traps itself on a single F (one with 1 Al and 1 Sr neighbours). That comes from the closed shell's own orbital, counted from the band edge, which avoids the self-interaction that spreads such a carrier. This level moves with that edge, so HSE06's shift is no part of its depth. It isn't known whether the defect can turn positive.", "At a charge of −2, its 9 nearest F (at first 2.49 to 2.67 Å away) move about 0.15 Å outwards. At a charge of −1 the defect has the trapped hole. 94% of its orbital is on one F. The F's bond to Al, of 1.74 Å, lengthens by 0.34 Å, and its bond to Sr, of 2.41 Å, lengthens by 0.49 Å. The angle between those two bonds closes from 108° to 94°.", "Formation energy, not settled: −1.13 eV with the Fermi level in mid-gap (4.79 eV or less at the valence-band top and −10.95 eV at the conduction-band bottom), under the conditions of growth that favour the defect most, with a chemical potential, counted from the element at 0 K, of −10.73 eV for Sr, in equilibrium with F₂ gas at 1000 K and 1 bar and solid AlF₃ from the Materials Project. Under the conditions that favour it least, it costs 8.46 eV more. Where the energy is below zero, the defect would form until it had moved the Fermi level.", "At a charge of −1 the defect can capture an electron from the conduction-band bottom, which frees 6.17 eV. Its luminescence isn't settled, since its levels aren't, so these numbers are only for information. The atoms then move, by 4.6 amu^½ Å in mass-weighted distance, and give 2.47 eV to phonons, so the emission peaks at 3.70 eV. Of that relaxation, 0.60 eV is the correction for the cell's size, mostly for the ions' polarisation beyond it. The motion and its forces are only those within the cell. By the forces that set off that motion, the phonons' mean energy is 49 meV, and so the Huang–Rhys factor is 50. That makes the band 0.82 eV wide at half its height in the cold, and 0.95 eV at 300 K. The two states' parabolas cross 1.4 eV up, which is the classical barrier to capture without light. Any error in HSE06's gap passes into these energies.", "At a charge of +2 and 0 at least one starting structure didn't settle, or rearranged the whole cell, and is left out. At a charge of 0 or above, the vacancy's holes can bond the anions around it in many ways. So further starting structures brought those anions together, or moved one towards the empty site. The most promising new structures, if any, were also relaxed in r²SCAN, and count where it finds them clearly lower. A still lower one isn't ruled out.", "These further numbers aren't settled. States at a charge of +1 and 0 aren't counted, since this method can't put a further, loosely held hole on the same footing as the trapped first one. If they are counted, then by r²SCAN's own states, at +2, +1, 0, −1 and −2, without the trapped one, (+1/0) lies 1.22 eV above the valence-band top, and (0/−1) lies 1.54 eV above the valence-band top."], "on_the_method": {"known_error": "This sort of defect wasn't checked systematically, but donors' levels deeper than 0.1 eV were 0.4 eV from measured ones on average, and anion vacancies' 0.6 eV; formation energies were 0.5 eV off for Schottky and Frenkel pairs, nearly all in halides, and a like calculation of neutral oxygen vacancies was 0.8 eV off."}}, "run_times": {"this_property": ["Our DFT code, r²SCAN single point (56 atoms, 18 k-points): 13 s on 16 vCPUs (Intel Xeon).", "Our DFT code, HSE06 single point with band energies (56 atoms, 8 k-points, bands at 2 k-points): 1.7 min on 32 vCPUs (AMD EPYC).", "Our DFT code, r²SCAN single point with band energies (56 atoms, 36 k-points, bands at 4 k-points): 33 s on 16 vCPUs (Intel Xeon).", "Our DFT code, r²SCAN DFPT Γ-point phonons, permittivity and Born charges with their ground state (56 atoms, 18 k-points, further k-points of its own for the field's response): 5.7 min on 16 vCPUs (Intel Xeon).", "pydefect, finite-size charge corrections, 47 runs: 2 to 4 s each on 4 vCPUs, summing to 1.7 min.", "Its runs, timed or not, include those on the perfect crystal, and any on an element, but not those behind its hull of competing phases."]}}